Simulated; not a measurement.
{"formula": "H2I3", "space_group": "Fdd2", "property": "band gap", "method": {"name": "HSE06, without phonons or spin–orbit coupling, but for the values that name the coupling", "program": "dft", "known_error": "In our tests HSE06 closed several narrow gaps, of up to 0.3 eV, and an optical one of 0.75 eV. A zero can also be false where the real crystal has a lower symmetry."}, "notes": ["The calculation keeps the crystal's symmetry, so it could miss a gap that needs orbitals or charges to order, or atoms to pair."], "caution": "The crystal's structure or ground state is in some doubt; see the notes after the results.", "values": {"band_gap_eV": 0.0, "band_gap_with_spin_orbit_eV": 0.0}, "structure": {"cell": {"a": 2.966, "b": 26.321, "c": 15.75}, "sites": [["H", "16b", 0.0641, 0.0122, 0], ["I", "8a", 0, 0, 0.7353], ["I", "16b", 0.099, 0.3752, 0.1102]], "relaxed_in": "r²SCAN+rVV10", "starting_structure": "a calculated one from the Alexandria database"}, "ground_state": {"method": "r²SCAN+rVV10", "program": "dft", "energy_above_hull_meV_per_atom": 90, "band_gap_eV": 0.0, "band_gap_with_spin_orbit_eV": 0.0, "magnetic_order": "none"}, "notes_on_the_results": {"notes": ["When HSE06 is made self-consistent with spin–orbit coupling, there is still no gap.", "The remaining notes are on the crystal's structure and ground state.", "The crystal's relaxation moved far from the starting structure.", "In our runs, under 1% of the halogen-rich crystals that began from a measured structure were metals without moments. So the real crystal may distort, split its valences or take moments, and have a gap, though HSE06 seldom opened one in such a metal's own structure."]}, "run_times": {"this_property": ["HSE06 single point with band energies (10 atoms, 81 k-points, bands at 8 k-points): 68 s on 16 vCPUs (Intel Xeon).", "r²SCAN+SOC single point with band energies (10 atoms, 135 k-points, with a search for the band edges over many further k-points): 81 s on 16 vCPUs (Intel Xeon).", "HSE06+SOC single point with band energies (10 atoms, 81 k-points, bands at 3 k-points): 7.8 min on 32 vCPUs (Intel Xeon).", "r²SCAN single point (10 atoms, 81 k-points): 21 s on 4 vCPUs (Intel Xeon).", "r²SCAN single point (10 atoms, 480 k-points): 11 s on 16 vCPUs (AMD EPYC).", "r²SCAN single point with band energies (10 atoms, 225 k-points, bands at 196 k-points): 34 s on 16 vCPUs (Intel Xeon).", "Together these used 5.1 vCPU-hours."]}}